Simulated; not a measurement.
{"formula": "Na3Sc2PuS6", "space_group": "C2/m", "property": "band gap", "method": {"name": "HSE06, without phonons or spin–orbit coupling", "program": "dft", "known_error": "We have no test on such magnets, and in our tests on four magnetic dioxides of actinides HSE06 missed the measured gap by 0.3 eV on average."}, "notes": ["Whether the gap is direct is judged in the zone of the magnetic cell, which is twice as large as the crystal's primitive cell and folds its bands.", "Spin–orbit coupling, which is left out, splits a partly filled f shell, and may change this gap markedly.", "The remaining notes are on the crystal's structure and ground state.", "A partly filled 5f shell has several states in r²SCAN, and a calculation can end in one that is up to 0.1 eV per atom above the lowest, with another gap and another ranking of the magnetic orders.", "r²SCAN puts the filled 5f levels of plutonium too high and the empty ones too low, so the real gap may be much wider than r²SCAN's.", "r²SCAN can choose the wrong magnetic order, or give one to a crystal that really has none."], "caution": "The crystal's structure or ground state is in some doubt; see the notes after the results.", "structure": {"cell": {"a": 6.723, "b": 11.604, "c": 6.948, "beta": 108.87}, "sites": [["Na", "2a", 0, 0, 0], ["Na", "4g", 0, 0.335, 0], ["Sc", "4h", 0, 0.1669, 0.5], ["Pu", "2d", 0, 0.5, 0.5], ["S", "4i", 0.2231, 0, 0.7222], ["S", "8j", 0.2495, 0.3248, 0.7207]], "relaxed_in": "r²SCAN", "starting_structure": "a calculated one from the Alexandria database"}, "values": {"band_gap_eV": 2.37, "gap_type": "indirect", "least_direct_gap_eV": 2.4, "band_gap_with_spin_orbit_eV": null}, "ground_state": {"method": "r²SCAN", "program": "dft", "energy_above_hull_meV_per_atom": 13, "band_gap_eV": 0.95, "band_gap_with_spin_orbit_eV": 0.81, "magnetic_order": "antiferromagnetic", "kind_of_order_is_decided_in_this_method": false}, "notes_on_the_results": {"notes": ["HSE06 with spin–orbit coupling isn't set up here for magnets. The change that the coupling makes in r²SCAN would leave a gap of 2.23 eV, but what it does to this partly filled shell there needn't hold in HSE06.", "The remaining notes are on the crystal's structure and ground state.", "The ground state's moments on plutonium are the spins alone, without the orbital moments that spin–orbit coupling brings. The real moments on plutonium, and their order, may be quite different, or they may vanish.", "The magnetic order is undecided, since the lowest states are too close to rank with confidence."]}, "run_times": {"this_property": ["HSE06 single point with band energies, 2 runs (24 atoms, 18 k-points, bands at 8 k-points, spin-polarised): 22 to 44 min each on 32 vCPUs.", "PBEsol+U single point, 2 runs (24 atoms, 8 k-points, spin-polarised): 23 s to 5.4 min each on 4 vCPUs (Intel Xeon).", "PBEsol+U search for the lowest filling of the orbitals (24 atoms, 8 k-points, spin-polarised, light settings): 5.8 min on 4 vCPUs (Intel Xeon).", "Together these used 36 vCPU-hours."]}}